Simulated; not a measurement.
{"formula": "GeF4", "space_group": "I-43m", "property": "Bader charges", "method": {"name": "r²SCAN+rVV10, with Bader's analysis of the density", "program": "our DFT code", "known_error": "In our tests on over 100 crystals, our DFT code's and VASP's mean charges of an element differed by 0.01 e in the median, and by about 0.3 e at most, in perchlorates, where our DFT code's match a calculation with all the electrons."}, "notes": ["A Bader charge is not an oxidation state: in a salt it's usually smaller, and in an alloy it also counts how the atoms share the space.", "Our own script averages the atoms' charges, and gives any maximum of the density on a bond between two like atoms of a non-metal or metalloid to those atoms.", "The remaining notes are on the crystal's structure and ground state.", "A real form can lie above another if it is made at high pressure or temperature. DFT can also misrank two forms, as r²SCAN puts rutile above anatase, and hcp Co above bcc.", "In a crystal of molecules, the gap in r²SCAN+rVV10 was typically 35 to 45% narrower than by G₀W₀ in our tests."], "values": {"mean_charges_e": {"Ge": 2.75, "F": -0.69}, "mean_basin_volumes_Å3": {"Ge": 6.8, "F": 16.3}}, "structure": {"cell": {"a": 5.271}, "sites": [["Ge", "2a", 0, 0, 0], ["F", "8c", 0.1852, 0.1852, 0.1852]], "relaxed_in": "r²SCAN+rVV10", "starting_structure": "a measured one from the Crystallography Open Database"}, "ground_state": {"method": "r²SCAN+rVV10", "program": "our DFT code", "energy_above_hull_meV_per_atom": 25, "magnetic_order": "none"}, "notes_on_the_results": {"notes": ["The remaining notes are on the crystal's structure and ground state.", "Its volume ends 11% smaller than in the measured structure from which it began. The calculation leaves out thermal and zero-point expansion.", "The crystal lies 25 meV per atom above another structure of this formula, one from our own calculations in space group Cmce, whose strongest bonds, judged by their lengths, form layers."]}, "run_times": {"this_property": ["Our DFT code, r²SCAN+rVV10 single point with Bader charges (5 atoms, 8×8×8 k-mesh): 5 s on 4 vCPUs (AMD EPYC)."]}}